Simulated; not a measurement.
{"material": "HfO2 with Pr on 18.8% of the cation sites and compensating vacancies on 4.69% of the O sites, stress-free", "series": ["HfO2 with 6 X on cation sites and 3 anion vacancies, in a cell of 32 formula units, stress-free: the element X changes", "Fluorite oxides with 6 Pr on cation sites and 3 anion vacancies, in a cell of 32 formula units, stress-free: the host changes", "HfO2 with 2n Pr on cation sites and n anion vacancies, in a cell of 32 formula units, stress-free: the number n changes"], "method": "Plane-wave PAW DFT in our DFT code, with static nuclei, in a neutral periodic cell of 32 formula units, Hf26Pr6O61. Structures were searched with the learned potential PET-MAD, which also proposed the steps, and relaxed on r²SCAN+rVV10's forces at the k-point (¼, ¼, ¼). Values in r²SCAN, PBEsol and LDA are each relaxed again in that functional, on its own lattice, and HSE06's are single points on the r²SCAN+rVV10 structures. Energies, gaps and charges are taken on four k-points that include Γ, after a search for lower electronic states, which also tries spin in the main method, and in the others if the gap is narrow. A gap is between the last filled and the first empty level there, a defect's included. The smooth cutoff is centred at 570 eV, or 510 eV in HSE06. The cell's edges are free and its angles held. The polar phase's long axis is a, its polar and spacer layers alternate along b, and its polar axis is c. Space groups are those of the pure oxides. The starting state was tested for a plateau by relaxing its atoms further, towards 0.001 eV/Å, and then its cell if they moved, and any fall of over 0.5 meV per formula unit was kept. The reversed states and any minimum on a route weren't tested so. The cations are in one fixed quasi-random arrangement. The 4f shell of Pr is held in the core. Coordinations are Hoppe's effective ones, with their weighted bond lengths. The dopants' and vacancies' sites aren't searched again in the reversed state, so it can differ in energy. Uniform reversal is a climbing elastic band on which the rows of anions along c are held in step, as is the ions' net shift along a and b. The atoms are otherwise free. A barrier is its top over the starting state. That top wasn't tested for a second unstable direction, so a lower way may lie beside it. The polarisation is half the charge that a reversal moves along c, by Berry phases. Those phases, and the images' and the reversed state's energies, are at (¼, ¼, ¼). The steepest slope is the field along c at which the band's own path would run downhill throughout. Nothing is relaxed in a field, so it only estimates the intrinsic coercive field. Real films switch by nuclei and moving walls, at lower fields. The free path holds no atoms, and its barrier depends on the cell's size. It was searched with PET-MAD, on which its way between the saddles rests. The other methods have only the saddle that is highest in the main one.", "known_errors": ["The checks against measurements give mean differences, for r²SCAN+rVV10 unless another method is named. Our marks were set beforehand. A value's is in brackets, and changes between compositions or stresses have to be within 50% of their size, with 80% going the right way.", "The polarisation by the tetragonal route, against spontaneous ones inferred from Y-doped HfO2 films: 12% off on 3 values (mark 20%). This met our marks.", "That polarisation, against √3 times the remanent one of (111) HfO2 films with Ce, Y or Zr: 2.1 times as large on 5 values (mark 20%); the changes are 46% off; 2 of 2 go the right way. This missed our marks. A remanent value counts only the part of a film that is polar and switches.", "The steepest slope of a uniform reversal's energy against its polarisation, on the route where it's least, against the coercive fields along c of (111) HfO2 films with Ce, Y or Zr: 7.7 times as large on 5 values (mark 50%). This missed our marks. Films switch by nuclei and moving walls.", "Barriers have no measured values. Other dopants weren't checked, nor the effects of vacancies or strain.", "VASP's r²SCAN+rVV10 differs by 4% on 22 barriers (of 74 meV per formula unit on average).", "In undoped crystals, on 24 barriers (of 106 meV per formula unit on average), the differences from the RPA are 5% for r²SCAN+rVV10, 7% for r²SCAN, 5% for PBEsol, 9% for LDA and 12% for HSE06.", "The free path is searched twice, the second time harder, and the lower sound one is kept. ", "Our DFT code warns that the Berry phases' mesh is coarse, but 2×2×4 k-points changed 15 polarisations by 0.3% at most.", "Another quasi-random arrangement of the dopants changed 48 uniform barriers by 11% on average, and 37 meV per formula unit at most."], "doubts": ["Some of these results are doubtful; see the notes after them."], "starting_state": {"r²SCAN+rVV10": {"a_b_c_A": [5.273, 5.124, 5.17], "volume_per_cation_site_A3": 34.93, "by_element": {"Pr": {"coordination": 6.9, "bond_A": 2.394, "bader_charge_e": 2.22}, "Hf": {"coordination": 6.5, "bond_A": 2.129, "bader_charge_e": 2.71}, "O": {"coordination": 3.3, "bond_A": 2.152, "bader_charge_e": -1.38}}, "mean_anion_shifts_from_fluorite_A": {"tetragonal_along_a": 0.262, "polar_along_c": 0.2, "antipolar_along_c": 0.202}}, "gap_eV": {"r²SCAN+rVV10": 4.04, "HSE06": 5.16}}, "uniform_reversal": {"by the tetragonal structure": {"motion": "The threefold oxygens go back through their fluorite sites, and the same layers end polar.", "barrier_meV_per_formula_unit": {"r²SCAN+rVV10": 68.3, "HSE06": 63.5}, "polarisation_uC_per_cm2": {"r²SCAN+rVV10": 34.8}, "steepest_slope_as_a_field_there_and_back_MV_per_cm": {"r²SCAN+rVV10": [21.5, 19.1]}, "reversed_state's_energy_meV_per_formula_unit": {"r²SCAN+rVV10": 55.2}, "r²SCAN+rVV10": {"tetragonal_minimum": "a distorted one, in which only 25% of the Hf and Zr that could have eight bonds keep them", "anions'_mean_travel_against_the_cations_A": 0.404, "effective_charge_of_an_anion_over_that_travel_e": -1.97, "images": {"charge_switched_uC_per_cm2": [0.0, 3.8, 8.4, 14.5, 19.0, 23.3, 26.2, 31.9, 38.1, 45.3, 50.3, 53.1, 58.7, 64.5, 69.5], "energy_meV_per_formula_unit": [0.0, 9.5, 26.5, 34.7, 26.4, 9.2, 0.9, 12.4, 40.0, 59.8, 67.1, 68.0, 64.0, 59.1, 55.2], "largest_force_left_eV_per_A": 0.08}}, "top": {"r²SCAN+rVV10": {"a_b_c_A": [5.268, 5.153, 5.173], "volume_per_cation_site_A3": 35.1, "by_element": {"Pr": {"coordination": 7.1, "bond_A": 2.39, "bader_charge_e": 2.21}, "Hf": {"coordination": 6.1, "bond_A": 2.118, "bader_charge_e": 2.71}, "O": {"coordination": 3.1, "bond_A": 2.143, "bader_charge_e": -1.38}}, "mean_anion_shifts_from_fluorite_A": {"tetragonal_along_a": 0.26, "polar_along_c": -0.104, "antipolar_along_c": -0.052}}, "gap_eV": {"r²SCAN+rVV10": 4.24, "HSE06": 5.32}}}, "with the layers changing roles": {"motion": "The spacer layers turn polar as the polar ones turn into spacers. Halfway is the Pbcn structure, or the tetragonal one where the antipolar shift vanishes.", "no_band_to_a_reversed_state": "In r²SCAN+rVV10 the reversed state relaxed to a structure nearer to the cubic phase. It ended 0.40 Å rms from the pure cubic phase, with 9 atoms over 0.7 Å from its sites, and 23% of the way to the antipolar phase."}, "across the cation planes": {"motion": "The threefold oxygens go on through a plane of cations, by the Pbcm structure. That moves charge the opposite way to the other two routes.", "no_band_to_a_reversed_state": "In r²SCAN+rVV10 the reversed state relaxed to a structure nearer to the tetragonal phase. It ended 0.48 Å rms from the pure tetragonal phase, with 10 atoms over 0.7 Å from its sites, and 28% of the way to the polar phase."}}, "lowest_free_path_found": {"search": "PET-MAD relaxed 6 paths, towards 1 reversed state. The one that was kept, by its r²SCAN+rVV10 top, began as the route by the tetragonal structure, taken as a moving front. It has 2 high summits in PET-MAD, of which r²SCAN+rVV10 refined 1.", "barrier_meV_per_formula_unit": null}, "changes": {"from": "HfO2, stress-free", "the barrier to uniform reversal by the tetragonal structure, in meV per formula unit": {"r²SCAN+rVV10": -17.3, "HSE06": -16.7, "methods_agree_on_the_sign": "yes among these, but there is no value in r²SCAN, PBEsol and LDA"}, "the polarisation that reverses by the tetragonal structure, in μC/cm²": {"r²SCAN+rVV10": -19.1}}, "r²SCAN+rVV10_structure_at_the_top_by_the_tetragonal_structure": {"cell_A": [[10.535, 0.0, 0.0], [0.0, 10.306, 0.0], [0.0, 0.0, 10.346]], "fractional_positions": {"Pr": "0.9922 0.0017 0.0126; 0.2486 0.5103 0.2690; 0.5053 0.2295 0.2783; 0.5036 0.5064 0.5147; 0.4911 0.7568 0.7641; 0.7584 0.4976 0.2719", "Hf": "0.9843 0.0016 0.5123; 0.0224 0.2587 0.2525; 0.0064 0.2625 0.7649; 0.9970 0.5169 0.0254; 0.9855 0.5116 0.5278; 0.0109 0.7536 0.2718; 0.0070 0.7457 0.7758; 0.2286 0.0060 0.2621; 0.2423 0.9998 0.7677; 0.2423 0.2382 0.9913; 0.2431 0.2393 0.5346; 0.2466 0.5145 0.7656; 0.2600 0.7571 0.0256; 0.2304 0.7457 0.5254; 0.5038 0.0113 0.0180; 0.4922 0.0082 0.5337; 0.4950 0.2567 0.7775; 0.5276 0.5031 0.0096; 0.4989 0.7372 0.2436; 0.7640 0.0099 0.2630; 0.7613 0.0102 0.7683; 0.7433 0.2511 0.0248; 0.7493 0.2470 0.5449; 0.7607 0.5108 0.7783; 0.7369 0.7642 0.0111; 0.7497 0.7442 0.5318", "O": "0.1437 0.1325 0.1314; 0.0728 0.1026 0.3662; 0.1427 0.0996 0.6261; 0.1119 0.1298 0.8737; 0.1244 0.3767 0.1183; 0.1939 0.3167 0.3663; 0.0908 0.3529 0.6126; 0.1613 0.3623 0.8618; 0.1367 0.6391 0.1231; 0.1060 0.6273 0.3991; 0.1247 0.6117 0.6407; 0.0995 0.6108 0.8800; 0.1088 0.8756 0.1474; 0.1518 0.8740 0.3902; 0.0773 0.8564 0.6270; 0.1482 0.8630 0.8778; 0.3807 0.1328 0.1174; 0.3440 0.0905 0.4028; 0.3974 0.1459 0.6380; 0.3506 0.1259 0.8701; 0.4389 0.4332 0.3183; 0.3403 0.3792 0.6401; 0.4027 0.3683 0.9210; 0.3967 0.6208 0.1228; 0.3624 0.6970 0.3874; 0.3588 0.6312 0.6368; 0.3439 0.6257 0.8920; 0.3493 0.8674 0.1784; 0.3366 0.8944 0.6278; 0.3838 0.8875 0.9202; 0.6467 0.1168 0.1372; 0.5953 0.0228 0.3734; 0.6368 0.1073 0.6415; 0.5967 0.1405 0.8993; 0.6080 0.3686 0.1269; 0.6596 0.3382 0.4054; 0.6051 0.3565 0.6566; 0.6600 0.3837 0.8943; 0.6382 0.6322 0.1281; 0.6249 0.6820 0.3828; 0.6518 0.6172 0.6422; 0.6164 0.6245 0.8870; 0.5931 0.8749 0.1367; 0.5870 0.8548 0.5899; 0.6435 0.8960 0.8880; 0.8819 0.1391 0.1544; 0.8290 0.1250 0.4055; 0.8996 0.1387 0.6406; 0.8475 0.1490 0.8791; 0.8704 0.3789 0.1044; 0.9451 0.3916 0.3687; 0.8435 0.4000 0.6184; 0.9186 0.4069 0.8543; 0.9075 0.6278 0.1671; 0.8646 0.6281 0.4261; 0.8839 0.6419 0.6676; 0.8538 0.6302 0.9236; 0.8401 0.8770 0.1283; 0.8879 0.8786 0.3725; 0.8281 0.9063 0.6139; 0.8823 0.8745 0.8598"}}, "notes_on_the_results": {"doubts": ["The cell that is listed as the polar phase is strongly distorted, and lies 29% of the way to the tetragonal phase. The other energies count from it.", "In r²SCAN, the reversed state of the route by the tetragonal structure relaxed to a structure nearer to the tetragonal phase. It ended 0.44 Å rms from the pure tetragonal phase, with 7 atoms over 0.7 Å from its sites, and 32% of the way to the antipolar phase.", "In PBEsol, the reversed state of the route by the tetragonal structure relaxed to a structure nearer to the tetragonal phase. It ended 0.42 Å rms from the pure tetragonal phase, with 9 atoms over 0.7 Å from its sites, and 47% of the way to the polar phase.", "In LDA, the reversed state of the route by the tetragonal structure relaxed to a structure nearer to the tetragonal phase. It ended 0.42 Å rms from the pure tetragonal phase, with 9 atoms over 0.7 Å from its sites, and 47% of the way to the polar phase.", "The structure found as the free path's top lies no higher than an end of its path in r²SCAN+rVV10 (27.6 meV per formula unit), so no barrier is given."]}, "run_times": ["tighter r²SCAN+rVV10 relaxations of the phases in our DFT code, 12 runs (93 atoms): 76 to 217 s each on 8 vCPUs (AMD EPYC 9755).", "one route's r²SCAN+rVV10 relaxations and elastic bands in our DFT code, with starts and steps from PET-MAD, 4 runs (93 atoms): 885 to 2,394 s each on 8 vCPUs (AMD EPYC 9755).", "a search for paths with PET-MAD, and its r²SCAN+rVV10 saddles in our DFT code, 2 runs (93 atoms): 998 to 1,944 s each on 16 vCPUs (AMD EPYC 9755, Intel Xeon 6975P-C).", "r²SCAN+rVV10 single points in our DFT code, with a search for lower electronic states and Bader charges (93 atoms): 1,773 s on 8 vCPUs (AMD EPYC 9755).", "the phases, bands and saddle relaxed again in r²SCAN, in our DFT code, with steps from PET-MAD (93 atoms): 1,141 s on 8 vCPUs (AMD EPYC 9755).", "tighter r²SCAN relaxations of the phases in our DFT code (93 atoms): 332 s on 8 vCPUs (AMD EPYC 9755).", "r²SCAN single points in our DFT code, with a search for lower electronic states (93 atoms): 654 s on 8 vCPUs (AMD EPYC 9755).", "the phases, bands and saddle relaxed again in PBEsol, in our DFT code, with steps from PET-MAD (93 atoms): 655 s on 8 vCPUs (AMD EPYC 9755).", "tighter PBEsol relaxations of the phases in our DFT code (93 atoms): 234 s on 8 vCPUs (AMD EPYC 9755).", "PBEsol single points in our DFT code, with a search for lower electronic states (93 atoms): 345 s on 8 vCPUs (AMD EPYC 9755).", "the phases, bands and saddle relaxed again in LDA, in our DFT code, with steps from PET-MAD (93 atoms): 425 s on 8 vCPUs (AMD EPYC 9755).", "tighter LDA relaxations of the phases in our DFT code (93 atoms): 299 s on 8 vCPUs (AMD EPYC 9755).", "LDA single points in our DFT code, with a search for lower electronic states (93 atoms): 293 s on 8 vCPUs (AMD EPYC 9755).", "HSE06 single points in our DFT code, with a search for lower electronic states (93 atoms): 57 s on one H100.", "r²SCAN+rVV10 single points in our DFT code, with a search for lower electronic states and Berry phases (93 atoms): 1,227 s on 8 vCPUs (AMD EPYC 9755).", "r²SCAN+rVV10 single points in our DFT code, with a search for lower electronic states, 2 runs (93 atoms): 304 to 383 s each on 8 vCPUs (AMD EPYC 9755)."]}